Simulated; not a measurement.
{"material": "amorphous SiO₂/largely crystalline HfO₂ with an oxide layer of 50% Sr and 50% Zr, at 10.9×10¹⁴ cations/cm²", "family": "thinner and thicker dipole layers between amorphous silica and largely crystalline hafnia", "design": {"dopant": "Zr", "codopant": "Sr", "share": 50, "cations": 12}, "added_cations_1e14_per_cm2": {"Sr": 5.44, "Zr": 5.44}, "method": "Learned potentials made this structure. NEP89 quenched the two films, and PET-MAD relaxed them, and then, with every mass set to 25 u, melted the middle of the stack at 5000 K, held it at 3200 K for 4.5 ps, cooled it to 1400 K in 9 ps and then to 100 K, and relaxed it. r²SCAN at 500 eV (PAW, Γ point, dipole correction) then relaxed it for up to 12 steps, towards 0.12 eV/Å. Atoms tagged 0 stayed where the potentials put them, and those tagged 2 moved as one body. The undoped stacks' and crystalline oxides' values were calculated beforehand in the DFT code, with the same PAW files. A threshold shift is the vacuum step of a blank, which is the same stack with a layer of HfO₂, less this stack's. The blank's layer has as many cations as this one. What HSE06 adds to the blank is taken from a blank with eight. No cell was tested for whether bonds still join the silica to the hafnia.", "check_against_measurements": "At this dose the method failed its check. With La, Al and Y, mean shifts from the blank were 0.37 V off, where predicting no shift gives 0.29, though the three came out in the measured order. From the stack with no layer, which wasn't the check's zero, they were 0.20 V off. The measured values were interpolated or scaled from other doses, and the other elements and quantities are unchecked at this one. Measured with Sr alone, in other stacks: the most negative of five caps of unknown dose (Kirsch et al., Applied Physics Letters, 2008), whose shifts were 0.25 to 0.6 V in size (Sivasubramani et al., VLSI Symposium 2007). No measured shift was compared for Zr.", "limits": "There is no silicon channel, gate metal or fixed charge, and the layer was put at the interface by hand. The potentials have no explicit long-range electrostatics. PET-MAD's energies favour large dipoles more than r²SCAN's do, so it probably exaggerates differences between layers. The slab's free faces can set its gap. The melt's height is fixed by an assumed volume for each oxide, which the added thickness mostly repeats.", "note": "This is one small glass. Its step scatters from glass to glass by 0.6 to 1.2 V, depending on the layer, so only the mean of many is a prediction. A state's shares are as the DFT code divides it among the atoms, and another division would give other shares.", "zero_of_the_shifts": "The blank only adds HfO₂ to HfO₂, which should shift nothing, yet its vacuum step lies 0.41 ± 0.05 V from that of the stack with no layer, for an unknown cause. So the zero of these shifts is unsure by about that much, and those from the blank were mostly more negative than the measured ones.", "threshold_shift_of_all_cells_V": {"mean": -0.906, "standard_error": 0.074, "cells": 127, "mean_from_the_stack_with_no_layer": -0.501}, "r2SCAN": {"vacuum_step_hafnia_less_silica_eV": 0.163, "slab_gap_eV": 3.567, "highest_filled_state_shares": {"O": 0.95, "Si": 0.0, "Hf": 0.04, "Sr": 0.01, "Zr": 0.01}, "lowest_empty_state_shares": {"O": 0.63, "Si": 0.21, "Hf": 0.0, "Sr": 0.05, "Zr": 0.12}, "threshold_shift_V": -1.448, "largest_force_left_eV_per_angstrom": 0.07, "dopants": {"Sr": {"effective_coordination_number": 5.32, "oxygen_bond_angstrom": 2.524, "share_of_its_oxygens_on_Si": 0.48, "share_of_its_oxygens_on_Hf": 0.33}, "Zr": {"effective_coordination_number": 5.09, "oxygen_bond_angstrom": 2.068, "share_of_its_oxygens_on_Si": 0.43, "share_of_its_oxygens_on_Hf": 0.26}}, "Si_O_Si_bridges": 41, "oxygens_on_one_Si": 14, "O_O_bonds": 0}, "structure_from_the_learned_potentials": {"cell_angstrom": [10.5, 10.5, 31.0], "elements": "O O Si Si Si Si O Si O O O Si O O O O O O O O Si Si Si Si O O O O O O O Si O O O O O O Si O Si O O O Si Si Si Si O O Si Si Si O O O Si O O O O O O Si Si Si O O O O O O Hf O O O Hf O Hf O O Hf Hf O Hf O O O O Hf O Hf Hf O O O O O O O O O O O O O O O O Hf O O Hf Hf O Hf O O O O Hf Hf Hf O Hf Hf Hf Hf O O O O O O Hf O O O O Hf Hf O O Hf Sr O Zr Zr O O O Zr O O Sr O O O Sr O Zr Sr O O Sr O Zr Sr O O O O O Zr", "tags": "010000111110011101010010010000100010011011011011111011111011000100110000112111222221222122211122112221212111111212222112121212211211222112112121111111111111111111111111111111", "positions_angstrom": [[1.488, 1.186, 7.216], [3.604, 1.234, 10.458], [5.208, 3.607, 6.56], [2.001, 6.512, 8.781], [0.108, 1.765, 7.911], [2.524, 10.424, 6.99], [0.168, 3.345, 11.992], [10.169, 4.443, 16.195], [3.69, 3.421, 12.081], [3.964, 0.968, 13.05], [7.093, 0.291, 13.578], [10.142, 4.735, 8.211], [2.964, 9.984, 8.509], [8.754, 2.344, 13.843], [5.348, 9.68, 10.191], [6.694, 2.167, 15.553], [0.076, 7.246, 5.417], [9.644, 10.081, 13.087], [6.92, 10.474, 6.429], [8.647, 0.486, 15.73], [5.449, 0.636, 6.763], [6.545, 5.991, 6.702], [4.192, 4.983, 11.928], [3.738, 6.014, 6.425], [5.057, 3.62, 8.177], [8.534, 2.472, 11.273], [7.717, 6.801, 5.946], [5.443, 2.107, 6.083], [2.614, 6.814, 5.593], [1.752, 9.341, 6.059], [2.276, 7.235, 10.161], [5.653, 4.68, 9.24], [9.348, 0.839, 7.401], [1.266, 7.563, 7.785], [3.981, 5.725, 19.939], [9.539, 5.99, 7.39], [3.376, 6.123, 8.01], [3.215, 8.697, 12.128], [9.87, 3.049, 10.595], [9.103, 8.836, 6.532], [7.737, 1.378, 14.665], [0.128, 1.909, 9.595], [10.342, 3.314, 7.43], [0.031, 2.988, 16.826], [7.069, 2.369, 10.658], [9.23, 7.217, 6.346], [4.288, 1.932, 11.821], [5.327, 6.024, 14.426], [4.649, 5.221, 10.38], [9.436, 4.287, 9.627], [10.269, 2.874, 13.566], [4.172, 0.146, 9.388], [2.29, 7.374, 11.79], [0.856, 7.713, 12.362], [5.821, 4.708, 18.102], [5.746, 7.409, 17.22], [8.102, 9.639, 12.905], [7.96, 9.428, 8.626], [10.294, 4.229, 14.507], [0.791, 1.66, 13.886], [6.523, 4.466, 6.134], [3.907, 4.44, 5.997], [3.986, 0.092, 6.243], [7.014, 9.967, 9.928], [1.427, 7.761, 6.168], [8.323, 10.082, 7.199], [5.882, 2.082, 11.707], [2.979, 5.978, 12.303], [5.176, 6.732, 6.235], [1.083, 5.178, 8.821], [6.45, 5.825, 8.353], [5.37, 0.556, 8.382], [7.557, 1.901, 21.455], [2.356, 8.196, 21.522], [7.567, 4.268, 23.761], [4.265, 0.39, 19.938], [5.841, 9.65, 20.418], [8.27, 7.701, 16.771], [7.568, 8.049, 25.14], [0.572, 6.802, 23.558], [4.067, 4.274, 23.77], [5.818, 5.384, 24.044], [4.065, 8.052, 25.146], [9.288, 8.191, 21.709], [5.818, 0.14, 24.053], [0.567, 4.273, 23.77], [9.317, 1.503, 25.533], [1.851, 1.078, 19.567], [2.316, 1.508, 25.54], [4.067, 2.804, 25.164], [5.817, 1.505, 25.53], [0.582, 7.219, 21.465], [7.598, 7.082, 21.4], [0.52, 5.91, 19.919], [2.317, 9.2, 25.577], [2.317, 3.952, 25.583], [9.86, 0.974, 19.468], [2.193, 2.935, 21.66], [9.314, 3.948, 25.582], [0.57, 9.527, 23.76], [4.06, 1.555, 23.577], [7.33, 0.581, 19.903], [2.316, 6.758, 25.524], [4.013, 3.211, 19.993], [7.566, 1.55, 23.575], [9.311, 0.402, 21.929], [5.805, 2.868, 21.627], [5.913, 5.63, 21.729], [7.921, 5.948, 19.596], [5.674, 4.328, 20.113], [4.262, 8.416, 19.925], [4.055, 6.803, 23.56], [9.147, 9.805, 20.279], [0.569, 8.05, 25.145], [5.819, 9.196, 25.572], [2.317, 0.146, 24.058], [7.567, 9.523, 23.754], [0.471, 8.865, 19.921], [2.559, 8.915, 17.997], [4.065, 9.527, 23.76], [2.532, 9.635, 20.019], [0.567, 2.803, 25.165], [3.96, 1.759, 21.429], [9.318, 6.753, 25.512], [0.56, 1.718, 21.215], [9.317, 5.384, 24.044], [2.317, 5.39, 24.049], [4.096, 7.054, 21.453], [5.822, 0.389, 21.994], [5.82, 3.95, 25.583], [9.367, 2.951, 21.676], [2.288, 0.345, 21.881], [5.815, 6.756, 25.511], [0.569, 1.555, 23.578], [7.567, 2.801, 25.161], [2.296, 5.706, 21.915], [2.489, 9.844, 14.671], [9.316, 9.193, 25.57], [0.502, 3.328, 19.767], [9.368, 4.479, 20.317], [9.319, 0.14, 24.053], [4.245, 5.261, 15.313], [7.565, 6.797, 23.556], [2.295, 4.431, 20.241], [3.67, 6.168, 17.516], [2.374, 4.138, 18.178], [7.259, 5.993, 17.553], [0.068, 0.002, 15.161], [5.012, 7.636, 14.196], [8.657, 4.637, 16.849], [6.776, 6.144, 15.182], [4.186, 9.509, 13.756], [5.882, 8.156, 21.823], [5.412, 5.25, 12.962], [4.508, 2.894, 15.349], [7.625, 3.379, 19.871], [7.249, 1.067, 9.748], [0.49, 5.792, 16.379], [0.151, 7.729, 17.68], [7.537, 8.561, 19.872], [6.677, 8.267, 15.685], [9.914, 6.906, 14.139], [0.157, 8.659, 15.495], [6.766, 3.789, 9.991], [8.226, 2.073, 17.774], [9.252, 5.661, 21.909], [3.074, 10.235, 16.627], [1.233, 10.363, 12.005], [3.381, 1.645, 17.044], [7.701, 9.452, 11.315], [4.988, 9.804, 15.655], [1.112, 0.501, 16.785], [7.806, 8.335, 13.81], [1.592, 2.298, 17.973]]}, "structure_after_r2SCAN": {"cell_angstrom": [10.5, 10.5, 31.0], "elements": "O O Si Si Si Si O Si O O O Si O O O O O O O O Si Si Si Si O O O O O O O Si O O O O O O Si O Si O O O Si Si Si Si O O Si Si Si O O O Si O O O O O O Si Si Si O O O O O O Hf O O O Hf O Hf O O Hf Hf O Hf O O O O Hf O Hf Hf O O O O O O O O O O O O O O O O Hf O O Hf Hf O Hf O O O O Hf Hf Hf O Hf Hf Hf Hf O O O O O O Hf O O O O Hf Hf O O Hf Sr O Zr Zr O O O Zr O O Sr O O O Sr O Zr Sr O O Sr O Zr Sr O O O O O Zr", "tags": "010000111110011101010010010000100010011011011011111011111011000100110000112111222221222122211122112221212111111212222112121212211211222112112121111111111111111111111111111111", "positions_angstrom": [[1.488, 1.186, 7.216], [3.609, 1.277, 10.385], [5.208, 3.607, 6.56], [2.001, 6.512, 8.781], [0.108, 1.765, 7.911], [2.524, 10.424, 6.99], [0.218, 3.192, 11.954], [10.314, 4.332, 16.068], [3.653, 3.399, 11.985], [3.917, 0.857, 12.896], [7.082, 0.156, 13.498], [10.142, 4.735, 8.211], [2.964, 9.984, 8.509], [8.816, 2.158, 13.853], [5.342, 9.682, 10.184], [6.727, 2.037, 15.535], [0.076, 7.246, 5.417], [9.669, 10.057, 12.97], [6.92, 10.474, 6.429], [8.578, 0.226, 15.649], [5.449, 0.636, 6.763], [6.545, 5.991, 6.702], [4.194, 4.938, 11.899], [3.738, 6.014, 6.425], [5.057, 3.62, 8.177], [8.516, 2.503, 11.286], [7.717, 6.801, 5.946], [5.443, 2.107, 6.083], [2.614, 6.814, 5.593], [1.752, 9.341, 6.059], [2.289, 7.221, 10.148], [5.653, 4.68, 9.24], [9.348, 0.839, 7.401], [1.266, 7.563, 7.785], [4.21, 5.592, 19.691], [9.539, 5.99, 7.39], [3.376, 6.123, 8.01], [3.345, 8.608, 12.045], [9.869, 3.004, 10.582], [9.103, 8.836, 6.532], [7.716, 1.224, 14.619], [0.103, 1.876, 9.571], [10.342, 3.314, 7.43], [0.1, 2.85, 16.665], [7.058, 2.368, 10.664], [9.23, 7.217, 6.346], [4.274, 1.926, 11.788], [5.429, 5.971, 14.321], [4.636, 5.226, 10.348], [9.454, 4.269, 9.631], [10.316, 2.723, 13.521], [4.172, 0.146, 9.388], [2.352, 7.338, 11.777], [0.926, 7.712, 12.341], [6.038, 4.493, 17.886], [5.877, 7.315, 17.081], [8.152, 9.544, 12.817], [7.96, 9.428, 8.626], [10.346, 4.116, 14.389], [0.846, 1.526, 13.852], [6.523, 4.466, 6.134], [3.907, 4.44, 5.997], [3.986, 0.092, 6.243], [7.005, 9.957, 9.917], [1.427, 7.761, 6.168], [8.323, 10.082, 7.199], [5.874, 2.076, 11.704], [2.982, 5.922, 12.288], [5.176, 6.732, 6.235], [1.083, 5.178, 8.821], [6.45, 5.825, 8.353], [5.37, 0.556, 8.382], [7.774, 1.774, 21.242], [2.564, 8.063, 21.313], [7.783, 4.14, 23.525], [4.47, 0.249, 19.711], [6.045, 9.514, 20.181], [8.404, 7.598, 16.609], [7.784, 7.921, 24.904], [0.788, 6.674, 23.322], [4.284, 4.146, 23.534], [6.034, 5.257, 23.808], [4.282, 7.924, 24.91], [9.493, 8.079, 21.479], [6.034, 0.013, 23.817], [0.784, 4.145, 23.534], [9.533, 1.375, 25.297], [2.039, 0.919, 19.406], [2.532, 1.38, 25.304], [4.283, 2.676, 24.928], [6.034, 1.377, 25.294], [0.785, 7.086, 21.233], [7.807, 6.974, 21.186], [0.718, 5.802, 19.656], [2.534, 9.072, 25.341], [2.533, 3.825, 25.347], [10.071, 0.868, 19.208], [2.435, 2.808, 21.425], [9.53, 3.82, 25.346], [0.786, 9.399, 23.524], [4.276, 1.427, 23.341], [7.54, 0.458, 19.671], [2.532, 6.63, 25.288], [4.271, 3.07, 19.755], [7.782, 1.422, 23.339], [9.536, 0.289, 21.688], [6.027, 2.758, 21.423], [6.111, 5.517, 21.526], [8.047, 5.797, 19.413], [5.917, 4.21, 19.938], [4.456, 8.271, 19.686], [4.272, 6.675, 23.324], [9.357, 9.694, 20.046], [0.785, 7.922, 24.909], [6.036, 9.068, 25.336], [2.534, 0.018, 23.822], [7.784, 9.395, 23.518], [0.678, 8.742, 19.719], [2.679, 8.714, 17.792], [4.282, 9.399, 23.524], [2.729, 9.491, 19.824], [0.783, 2.675, 24.929], [4.192, 1.622, 21.2], [9.535, 6.625, 25.276], [0.789, 1.597, 21.034], [9.534, 5.256, 23.808], [2.533, 5.262, 23.813], [4.3, 6.919, 21.225], [6.042, 0.271, 21.747], [6.037, 3.822, 25.347], [9.589, 2.839, 21.452], [2.514, 0.214, 21.667], [6.032, 6.628, 25.275], [0.785, 1.427, 23.342], [7.783, 2.673, 24.925], [2.51, 5.567, 21.652], [2.604, 9.69, 14.48], [9.532, 9.066, 25.334], [0.73, 3.205, 19.558], [9.581, 4.352, 20.095], [9.535, 0.012, 23.817], [4.309, 5.327, 15.246], [7.782, 6.669, 23.32], [2.546, 4.271, 19.986], [3.677, 6.312, 17.378], [2.622, 3.91, 17.908], [7.402, 5.918, 17.372], [0.029, -0.121, 15.055], [5.203, 7.589, 14.046], [8.828, 4.6, 16.723], [6.89, 6.03, 15.064], [4.35, 9.469, 13.621], [6.086, 8.04, 21.585], [5.463, 5.186, 12.867], [4.762, 3.198, 16.274], [7.84, 3.242, 19.676], [7.263, 1.056, 9.768], [0.701, 5.64, 16.24], [0.25, 7.578, 17.515], [7.756, 8.432, 19.636], [6.792, 8.212, 15.552], [9.984, 6.764, 14.025], [0.265, 8.546, 15.329], [6.77, 3.777, 9.966], [8.349, 1.922, 17.639], [9.481, 5.548, 21.666], [3.129, 10.074, 16.426], [1.396, 10.307, 12.053], [3.421, 1.412, 16.964], [7.697, 9.362, 11.254], [5.075, 9.673, 15.558], [1.146, 0.334, 16.642], [7.937, 8.219, 13.701], [1.634, 2.095, 17.817]]}, "run_times": ["melt and quench of 2 cells with the learned potential PET-MAD, 64 runs (174 atoms): 2,868 to 5,263 s each on 4 vCPUs (AMD EPYC, Intel Xeon).", "r²SCAN relaxation, 127 runs (174 atoms): 126 to 1,047 s each on 16 vCPUs (AMD EPYC, Intel Xeon).", "HSE06 single point, 4 runs (174 atoms): 421 to 773 s each on 16 vCPUs (AMD EPYC)."]}